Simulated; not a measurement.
{"formula": "Mg2Ni3Sn3", "space_group": "P6_3/mcm", "property": "orbital make-up of the electronic states", "method": {"name": "r²SCAN, with Löwdin's projections of the states", "program": "our DFT code", "known_error": "In our tests on 61 crystals, our DFT code and VASP agreed within 0.05 eV on a centre and 1 point on a share nine times in ten, but another choice of orbitals often changes a share by 10 to 60% of itself, and typically moves a centre by 0.1 eV, or by 0.3 for an early metal's d and 0.7 for a metal's p."}, "notes": ["Our DFT code projects the states on free atoms' orbitals, made orthogonal by Löwdin's method, and our own script averages over energy, so counts and shares are approximate.", "A shell's centre is the mean energy of the middle 80% of its filled states, over all its element's atoms, and its marks are the means around their 10% and 90% points. Its count includes its share of the bonds, so a formally empty shell has one too.", "Energies are from the Fermi level, and states are counted down to −12 eV, or −17 for Sn 5s and Sn 5p. A shell may have gaps between its marks, so its centre is a mean and needn't be a level. Weight in a distant band can pull a mark far out, and the centre too.", "Densities of states are of both spins, and are converged to about 5%, except beside narrow peaks and in dips. Those at the Fermi level are averaged over about 0.1 eV, so beside a steep edge they take in its tail.", "The rest of the states lies in shells that aren't named, such as most elements' outer s, or in no orbital, as between the atoms. Most metals' empty p shells aren't projected on, so their neighbours' counts and shares take in part of that weight.", "These states are calculated without spin–orbit coupling, which would split Sn 5p."], "values": {"filled_shells": {"Ni 3d": {"electrons_per_atom": 9.0, "centre_eV": -1.96, "lower_mark_eV": -3.1, "upper_mark_eV": -1.1}, "Sn 5s": {"electrons_per_atom": 1.6, "centre_eV": -7.69, "lower_mark_eV": -9.9, "upper_mark_eV": -2.8}, "Sn 5p": {"electrons_per_atom": 3.1, "centre_eV": -3.48, "lower_mark_eV": -6.7, "upper_mark_eV": -0.9}}, "states_at_the_fermi_level_per_eV_per_atom": 0.4, "mean_states_per_eV_per_atom_in_ranges_from_the_fermi_level": {"−1.5 to 0 eV": 0.72, "−0.3 to 0 eV": 0.43, "0 to 0.3 eV": 0.39, "0 to 1.5 eV": 0.36}, "shares_at_the_fermi_level_percent": {"Ni 3d": 39, "Sn 5p": 33, "Sn 5s": 10, "the rest": 18}, "states_at_the_fermi_level_per_eV_per_atom_of_its_element": {"Ni 3d": 0.41, "Sn 5s": 0.11, "Sn 5p": 0.36}}, "structure": {"cell": {"a": 7.568, "c": 5.601}, "sites": [["Mg", "4d", "1/3", "2/3", 0], ["Ni", "6g", 0.3707, 0, 0.25], ["Sn", "6g", 0.7148, 0, 0.25]], "relaxed_in": "r²SCAN", "starting_structure": "a calculated one from the Alexandria database"}, "ground_state": {"method": "r²SCAN", "program": "our DFT code", "energy_above_hull_meV_per_atom": 119, "magnetic_order": "none"}, "notes_on_the_results": {"notes": ["Within 1.5 eV of the Fermi level the density of states, per eV and atom and averaged over about 0.1 eV, is highest (2.18) at the lower end of that range. Within 1.5 eV of the Fermi level it is lowest (0.29) at +0.75 eV."]}, "run_times": {"this_property": ["Our DFT code, r²SCAN single point with density of states (16 atoms, 252 k-points, 1,200-point k-mesh for the density of states): 35 s on 16 vCPUs (Intel Xeon)."]}}